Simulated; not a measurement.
{"material": "amorphous SiO₂/largely crystalline HfO₂ with an oxide layer of 75% Tb and 25% Ti", "family": "dipole layers between amorphous silica and largely crystalline hafnia", "design": {"dopant": "Ti", "codopant": "Tb", "share": 75}, "added_cations_1e14_per_cm2": {"Tb": 5.44, "Ti": 1.81}, "method": "Learned potentials made this structure. NEP89 quenched the two films, and PET-MAD relaxed them, and then, with every mass set to 25 u, melted the middle of the stack at 5000 K, held it at 3200 K for 4.5 ps, cooled it to 1400 K in 9 ps and then to 100 K, and relaxed it. r²SCAN in our DFT code at 500 eV (PAW, Γ point, dipole correction) then relaxed it for up to 12 steps, towards 0.12 eV/Å. Atoms tagged 0 stayed where the potentials put them, and those tagged 2 moved as one body. The undoped stacks' and crystalline oxides' values were calculated beforehand in our DFT code, with the same PAW files. A threshold shift is the vacuum step of a blank, which is the same stack with a layer of HfO₂, less this stack's. The learned potential is poor for open 4f shells, so it melted Y in place of Tb, and only the DFT relaxation tells the two apart. There Tb is trivalent, with its 4f electrons held in the core, so their levels are left out of the gap.", "check_against_measurements": "This method missed its check: for six elements, differences between mean shifts were 0.32 V off, where 0.25 was allowed and predicting no change gives 0.44. That supports a large change's direction, and not its size. The other quantities are unchecked. No measured shift was compared for Tb. Measured with Ti alone, in other stacks: about +0.25 V for 1 nm of its oxide (Maeng et al., Applied Physics Letters 96, 082905, 2010).", "limits": "There is no silicon channel, gate metal or fixed charge, and the layer was put at the interface by hand. The potentials have no explicit long-range electrostatics. PET-MAD's energies favour large dipoles more than r²SCAN's do, so it probably exaggerates differences between layers. The slab's free faces can set its gap. The melt's height is fixed by an assumed volume for each oxide, which the added thickness mostly repeats.", "note": "This is one small glass. Its step scatters from glass to glass by 0.6 to 1.2 V, depending on the layer, so only the mean of many is a prediction. A state's shares are as our DFT code divides it among the atoms, and another division would give other shares.", "caution": "Some of these results are doubtful; see the notes after them.", "zero_of_the_shifts": "The blank only adds HfO₂ to HfO₂, which should shift nothing, yet its vacuum step lies 0.26 ± 0.05 V from that of the stack with no layer, for an unknown cause. So the zero of these shifts is unsure by about that much, and those from the blank were mostly more negative than the measured ones. This layer's mean shift is negative from the blank and positive from the stack with no layer, so the calculation doesn't show which way it moves a threshold.", "threshold_shift_of_all_cells_V": {"mean": -0.257, "standard_error": 0.068, "cells": 128, "mean_from_the_stack_with_no_layer": 0.008}, "r2SCAN": {"vacuum_step_hafnia_less_silica_eV": -3.064, "slab_gap_eV": 3.116, "highest_filled_state_shares": {"Si": 0.02, "O": 0.96, "Hf": 0.0, "Tb": 0.01, "Ti": 0.0}, "lowest_empty_state_shares": {"Si": 0.01, "O": 0.23, "Hf": 0.08, "Tb": 0.0, "Ti": 0.68}, "threshold_shift_V": 1.37, "largest_force_left_eV_per_angstrom": 0.114, "dopants": {"Tb": {"effective_coordination_number": 5.01, "oxygen_bond_angstrom": 2.263, "share_of_its_oxygens_on_Si": 0.76, "share_of_its_oxygens_on_Hf": 0.28}, "Ti": {"effective_coordination_number": 4.63, "oxygen_bond_angstrom": 1.885, "share_of_its_oxygens_on_Si": 0.3, "share_of_its_oxygens_on_Hf": 0.7}}, "Si_O_Si_bridges": 37, "oxygens_on_one_Si": 22, "O_O_bonds": 0}, "structure_from_the_learned_potentials": {"cell_angstrom": [10.5, 10.5, 29.0], "elements": "Si O O O O O Si O O O O O Si Si O Si O O O Si O O O Si O Si Si Si O O Si Si O Si Si Si O O O Si Si O Si O O Si O O O O O Si O Si O O O O Si O Si O Si O O O O O O O O O O O O O O O Hf Hf O O O O O Hf Hf Hf Hf O O O O O O O Hf O Hf Hf O Hf O Hf Hf O O O O O Hf O O O O O O Hf O O O Hf O O Hf Hf O Hf O O Hf O Hf Hf O Hf O O O O O O Hf Hf Tb O O Tb O Tb Ti O Tb O O Ti O O O Tb O O O Tb O", "tags": "110111110011111110000100100001110110001000001000001010101010001011100111111222121221212111212211212222212221112112122112121111122212212211122211111111111111111111111", "positions_angstrom": [[10.419, 1.25, 11.514], [8.957, 0.503, 11.913], [5.498, 1.942, 7.63], [4.656, 9.1, 11.736], [8.35, 1.161, 14.402], [5.653, 6.883, 11.257], [2.494, 6.791, 9.228], [3.779, 5.521, 15.09], [8.62, 5.064, 6.53], [3.021, 6.167, 7.837], [0.855, 10.424, 11.423], [7.657, 5.194, 11.51], [5.001, 8.164, 10.452], [7.709, 0.486, 13.04], [2.222, 5.671, 10.33], [4.948, 4.657, 14.472], [8.558, 7.594, 10.902], [2.45, 4.68, 5.628], [6.457, 4.384, 7.859], [3.416, 8.642, 6.091], [3.221, 0.674, 7.27], [8.355, 5.788, 9.019], [1.993, 8.897, 6.887], [6.089, 3.212, 6.808], [6.019, 4.397, 15.642], [8.752, 9.887, 7.152], [2.376, 6.126, 6.322], [6.188, 8.374, 7.642], [5.011, 3.895, 5.804], [3.906, 1.512, 9.711], [1.164, 6.033, 11.53], [6.061, 5.34, 11.678], [9.232, 0.253, 5.853], [8.711, 6.048, 10.577], [7.643, 8.656, 16.36], [0.744, 7.982, 7.414], [3.233, 3.182, 7.623], [9.786, 8.64, 7.325], [3.588, 7.844, 9.758], [7.53, 5.58, 7.646], [8.826, 3.444, 6.432], [0.48, 1.343, 7.47], [0.002, 1.269, 5.911], [3.533, 9.895, 5.061], [1.088, 7.582, 8.941], [3.462, 3.5, 6.024], [7.404, 2.807, 5.96], [4.726, 8.61, 7.025], [8.807, 0.345, 8.472], [3.287, 2.171, 5.117], [0.469, 9.246, 13.824], [3.953, 1.818, 8.172], [0.239, 2.353, 12.59], [2.821, 0.724, 5.664], [1.623, 5.243, 12.82], [9.991, 2.781, 5.504], [5.726, 5.572, 13.315], [9.069, 2.975, 7.974], [0.154, 9.369, 15.395], [6.768, 6.92, 7.224], [9.789, 1.638, 8.531], [0.836, 6.633, 6.484], [3.615, 1.933, 14.25], [7.237, 9.408, 6.978], [3.408, 1.009, 12.962], [10.258, 1.894, 10.032], [5.231, 4.167, 11.071], [3.229, 7.18, 5.41], [1.272, 0.677, 5.15], [4.259, 1.128, 15.502], [6.487, 1.291, 12.455], [6.029, 8.583, 9.262], [9.586, 3.856, 18.963], [8.802, 6.23, 20.022], [8.756, 1.653, 20.349], [10.085, 5.358, 23.89], [2.028, 5.364, 23.929], [7.596, 3.616, 22.121], [6.831, 5.628, 16.917], [0.88, 0.108, 23.51], [1.143, 5.532, 15.677], [10.123, 3.607, 21.932], [2.03, 8.857, 23.929], [1.19, 5.485, 20.426], [4.83, 5.37, 23.871], [10.064, 0.187, 19.646], [3.461, 8.862, 22.394], [8.028, 2.6, 18.676], [0.038, 4.951, 17.215], [6.218, 8.612, 19.986], [4.832, 1.869, 23.872], [1.012, 9.127, 19.984], [10.122, 7.11, 21.933], [4.871, 7.114, 21.912], [1.451, 0.305, 18.074], [4.182, 2.646, 17.736], [8.713, 5.365, 22.417], [2.268, 2.608, 14.815], [8.713, 1.866, 22.417], [0.881, 7.11, 23.511], [7.598, 7.117, 22.121], [6.121, 0.118, 23.504], [4.83, 8.867, 23.868], [5.463, 10.389, 19.991], [0.882, 3.609, 23.512], [2.342, 0.11, 22.111], [4.87, 3.613, 21.916], [0.24, 0.473, 15.769], [8.156, 7.991, 17.769], [4.015, 5.228, 20.019], [6.123, 3.616, 23.504], [6.536, 4.055, 18.602], [0.339, 6.662, 18.08], [7.27, 5.367, 23.934], [6.269, 1.557, 19.221], [2.345, 3.613, 22.114], [10.086, 8.866, 23.889], [2.501, 0.071, 19.634], [6.652, 9.921, 16.593], [2.032, 1.859, 23.929], [10.184, 3.004, 16.023], [6.123, 7.117, 23.501], [6.192, 6.569, 18.637], [7.432, 9.378, 13.24], [4.453, 7.113, 19.4], [4.812, 3.396, 19.434], [3.757, 1.705, 20.301], [3.462, 1.862, 22.397], [7.273, 1.869, 23.939], [7.595, 0.119, 22.122], [0.739, 3.604, 20.033], [7.27, 8.869, 23.935], [3.461, 5.365, 22.397], [2.623, 7.03, 15.844], [2.342, 7.112, 22.11], [8.713, 8.868, 22.415], [8.923, 8.926, 20.217], [9.245, 0.982, 17.957], [3.574, 8.179, 14.331], [4.869, 0.116, 21.916], [10.09, 1.859, 23.885], [10.121, 0.106, 21.93], [0.258, 7.169, 19.93], [5.549, 1.11, 17.014], [9.751, 8.875, 12.022], [4.35, 10.458, 18.346], [7.352, 2.092, 16.788], [4.817, 2.124, 11.507], [8.638, 5.194, 16.707], [2.466, 9.369, 12.637], [7.726, 7.576, 19.46], [3.686, 8.952, 20.286], [0.682, 3.844, 13.997], [1.504, 3.703, 18.161], [4.544, 3.219, 13.756], [9.156, 1.484, 15.999], [6.779, 7.412, 15.665], [1.238, 8.457, 16.134], [3.534, 7.146, 17.676], [5.656, 8.012, 13.536], [1.044, 1.557, 20.22], [1.177, 7.646, 11.794], [10.183, 5.526, 11.032], [1.934, 2.001, 16.869], [9.056, 9.023, 15.644]]}, "structure_after_r2SCAN": {"cell_angstrom": [10.5, 10.5, 29.0], "elements": "Si O O O O O Si O O O O O Si Si O Si O O O Si O O O Si O Si Si Si O O Si Si O Si Si Si O O O Si Si O Si O O Si O O O O O Si O Si O O O O Si O Si O Si O O O O O O O O O O O O O O O Hf Hf O O O O O Hf Hf Hf Hf O O O O O O O Hf O Hf Hf O Hf O Hf Hf O O O O O Hf O O O O O O Hf O O O Hf O O Hf Hf O Hf O O Hf O Hf Hf O Hf O O O O O O Hf Hf Tb O O Tb O Tb Ti O Tb O O Ti O O O Tb O O O Tb O", "tags": "110111110011111110000100100001110110001000001000001010101010001011100111111222121221212111212211212222212221112112122112121111122212212211122211111111111111111111111", "positions_angstrom": [[10.461, 1.279, 11.514], [9.0, 0.559, 11.962], [5.498, 1.942, 7.63], [4.707, 9.112, 11.737], [8.43, 1.187, 14.455], [5.633, 6.872, 11.298], [2.483, 6.777, 9.231], [3.868, 5.526, 15.148], [8.62, 5.064, 6.53], [3.021, 6.167, 7.837], [0.878, 10.441, 11.437], [7.615, 5.131, 11.465], [5.007, 8.15, 10.458], [7.768, 0.526, 13.093], [2.175, 5.663, 10.335], [5.025, 4.652, 14.516], [8.495, 7.564, 11.002], [2.45, 4.68, 5.628], [6.457, 4.384, 7.859], [3.416, 8.642, 6.091], [3.221, 0.674, 7.27], [8.356, 5.817, 9.022], [1.993, 8.897, 6.887], [6.089, 3.212, 6.808], [6.104, 4.38, 15.677], [8.752, 9.887, 7.152], [2.376, 6.126, 6.322], [6.188, 8.374, 7.642], [5.011, 3.895, 5.804], [3.918, 1.488, 9.711], [1.14, 6.045, 11.544], [6.035, 5.323, 11.699], [9.232, 0.253, 5.853], [8.68, 6.038, 10.592], [7.704, 8.647, 16.407], [0.744, 7.982, 7.414], [3.233, 3.182, 7.623], [9.786, 8.64, 7.325], [3.579, 7.813, 9.81], [7.53, 5.58, 7.646], [8.826, 3.444, 6.432], [0.48, 1.343, 7.47], [0.002, 1.269, 5.911], [3.533, 9.895, 5.061], [1.09, 7.586, 8.943], [3.462, 3.5, 6.024], [7.404, 2.807, 5.96], [4.726, 8.61, 7.025], [8.807, 0.345, 8.472], [3.287, 2.171, 5.117], [0.515, 9.236, 13.856], [3.953, 1.818, 8.172], [0.328, 2.394, 12.568], [2.821, 0.724, 5.664], [1.614, 5.301, 12.864], [9.991, 2.781, 5.504], [5.787, 5.564, 13.351], [9.069, 2.975, 7.974], [0.216, 9.36, 15.427], [6.768, 6.92, 7.224], [9.789, 1.638, 8.531], [0.836, 6.633, 6.484], [3.662, 1.94, 14.29], [7.237, 9.408, 6.978], [3.457, 1.002, 13.011], [10.267, 1.899, 10.03], [5.144, 4.175, 11.133], [3.229, 7.18, 5.41], [1.272, 0.677, 5.15], [4.304, 1.142, 15.556], [6.537, 1.342, 12.546], [6.03, 8.561, 9.27], [9.645, 3.838, 19.024], [8.855, 6.22, 20.09], [8.837, 1.639, 20.419], [10.156, 5.329, 23.961], [2.099, 5.335, 24.001], [7.667, 3.587, 22.193], [6.902, 5.598, 16.964], [0.951, 0.079, 23.581], [1.226, 5.528, 15.754], [10.194, 3.578, 22.004], [2.1, 8.828, 24.001], [1.235, 5.454, 20.503], [4.901, 5.341, 23.942], [10.129, 0.162, 19.707], [3.532, 8.833, 22.466], [8.094, 2.574, 18.738], [0.119, 4.95, 17.279], [6.292, 8.62, 20.048], [4.902, 1.84, 23.944], [1.081, 9.102, 20.072], [10.193, 7.081, 22.005], [4.942, 7.085, 21.984], [1.461, 0.279, 18.164], [4.242, 2.635, 17.801], [8.784, 5.336, 22.489], [2.301, 2.601, 14.841], [8.784, 1.836, 22.488], [0.952, 7.081, 23.583], [7.669, 7.088, 22.193], [6.192, 0.089, 23.576], [4.901, 8.838, 23.94], [5.515, 10.391, 20.056], [0.953, 3.58, 23.583], [2.413, 0.081, 22.183], [4.941, 3.584, 21.988], [0.308, 0.46, 15.825], [8.232, 8.034, 17.837], [4.106, 5.213, 20.065], [6.194, 3.588, 23.576], [6.608, 4.042, 18.656], [0.385, 6.662, 18.156], [7.341, 5.338, 24.005], [6.338, 1.554, 19.304], [2.416, 3.584, 22.186], [10.156, 8.837, 23.96], [2.558, 0.036, 19.684], [6.7, 9.904, 16.629], [2.103, 1.83, 24.0], [10.267, 2.982, 16.129], [6.194, 7.088, 23.573], [6.27, 6.568, 18.684], [7.494, 9.42, 13.288], [4.525, 7.099, 19.436], [4.889, 3.369, 19.485], [3.844, 1.659, 20.372], [3.533, 1.833, 22.469], [7.344, 1.84, 24.011], [7.665, 0.09, 22.194], [0.79, 3.574, 20.092], [7.341, 8.84, 24.006], [3.532, 5.336, 22.468], [2.708, 7.033, 15.866], [2.413, 7.084, 22.181], [8.783, 8.839, 22.487], [9.002, 8.9, 20.292], [9.292, 0.95, 18.025], [3.621, 8.174, 14.343], [4.94, 0.086, 21.987], [10.161, 1.83, 23.957], [10.192, 0.077, 22.002], [0.316, 7.148, 20.003], [5.601, 1.09, 17.056], [9.746, 8.894, 12.045], [4.417, 10.444, 18.396], [7.41, 2.068, 16.854], [4.839, 2.091, 11.512], [8.717, 5.204, 16.752], [2.493, 9.36, 12.61], [7.782, 7.566, 19.506], [3.761, 8.927, 20.35], [0.702, 3.856, 14.035], [1.571, 3.691, 18.238], [4.593, 3.222, 13.817], [9.218, 1.469, 16.063], [6.864, 7.388, 15.728], [1.294, 8.443, 16.171], [3.62, 7.141, 17.714], [5.706, 8.007, 13.529], [1.119, 1.532, 20.301], [1.16, 7.661, 11.784], [10.15, 5.53, 11.079], [1.976, 1.987, 16.917], [9.113, 9.023, 15.691]]}, "notes_on_the_results": {"known_limit": "Where our DFT code holds a lanthanide's 4f shell in the core, it uses pslibrary's PAW files with an added f projector. That projector was set by agreement with VASP, so a repeat in VASP isn't wholly independent. "}, "run_times": ["melt and quench of 2 cells with the learned potential PET-MAD, 64 runs (165 atoms): 2,053 to 5,616 s each on 4 vCPUs (AMD EPYC, Intel Xeon).", "r²SCAN relaxation in our DFT code, 128 runs (165 atoms): 130 to 933 s each on 16 vCPUs (AMD EPYC, Intel Xeon).", "HSE06 single point in our DFT code, 4 runs (165 atoms): 661 to 766 s each on 16 vCPUs (AMD EPYC)."]}